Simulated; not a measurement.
{"formula": "Y2Ge2O7", "space_group": "P4_32_12", "property": "band gap", "method": {"name": "HSE06, without phonons or spin–orbit coupling, but for the values that name the coupling", "program": "dft"}, "notes": ["The remaining notes are on the crystal's structure and ground state.", "A real form can lie above another if it is made at high pressure or temperature. DFT can also misrank two forms, as r²SCAN puts rutile above anatase, and hcp Co above bcc."], "structure": {"cell": {"a": 6.814, "c": 12.412}, "sites": [["Y", "8b", 0.1244, 0.3528, 0.385], ["Ge", "8b", 0.0994, 0.1525, 0.8696], ["O", "4a", 0.1959, 0.1959, 0], ["O", "8b", 0.0313, 0.0771, 0.6264], ["O", "8b", 0.0626, 0.6619, 0.3214], ["O", "8b", 0.1431, 0.3152, 0.205]], "relaxed_in": "r²SCAN", "starting_structure": "a measured one from the Crystallography Open Database"}, "values": {"band_gap_eV": 5.83, "gap_type": "direct", "valence_top_at": "Γ", "conduction_bottom_at": "Γ", "least_direct_gap_eV": 5.83, "band_gap_with_spin_orbit_eV": 5.82}, "ground_state": {"method": "r²SCAN", "program": "dft", "energy_above_hull_meV_per_atom": 8, "band_gap_eV": 4.7, "magnetic_order": "none"}, "notes_on_the_results": {"notes": ["The gap with spin–orbit coupling is HSE06's, less the 0.01 eV that the coupling takes from the gap in r²SCAN on this structure.", "The remaining notes are on the crystal's structure and ground state.", "The crystal lies 8 meV per atom above another structure of this formula, one from the Materials Project in space group Fd-3m."], "on_the_method": {"known_error": "In our tests on crystals other than halides to which it gave 4 to 6 eV, HSE06 missed 14 measured band gaps by 0.4 eV on average, nearly always too narrow, and 28 edges of absorption by as much, either way."}}, "run_times": {"this_property": ["HSE06 single point (44 atoms, 8 k-points): 62 s on 16 vCPUs (AMD EPYC).", "r²SCAN+SOC single point with band energies (44 atoms, 16 k-points, with a search for the band edges): 28 min on 16 vCPUs (AMD EPYC).", "Together these used 7.8 vCPU-hours.", "Of these, the runs added for a study of the band edges with spin–orbit coupling used 7.5 vCPU-hours."]}}